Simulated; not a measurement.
{"formula": "Al", "space_group": "Im-3m", "property": "Bader charges", "method": {"name": "r²SCAN, with Bader's analysis of the density", "program": "our DFT code", "known_error": "In our tests on over 100 crystals, our DFT code's and VASP's mean charges of an element differed by 0.01 e in the median, and by about 0.3 e at most, in perchlorates, where our DFT code's match a calculation with all the electrons."}, "notes": ["A Bader charge is not an oxidation state: in a salt it's usually smaller, and in an alloy it also counts how the atoms share the space.", "Our own script averages the atoms' charges, and gives any maximum of the density on a bond between two like atoms of a non-metal or metalloid to those atoms.", "Electrons between the atoms, as in an electride, count as an atom's unless the density has a maximum there.", "The remaining notes are on the crystal's structure and ground state.", "A real form can lie above another if it is made at high pressure or temperature. DFT can also misrank two forms, as r²SCAN puts rutile above anatase, and hcp Co above bcc."], "caution": "The crystal's structure or ground state is in some doubt; see the notes after the results.", "structure": {"cell": {"a": 3.189}, "sites": [["Al", "2a", 0, 0, 0]], "relaxed_in": "r²SCAN", "starting_structure": "a calculated one from the Materials Project"}, "values": {"mean_charges_e": {"Al": 0.0}, "mean_basin_volumes_Å3": {"Al": 16.2}}, "ground_state": {"method": "r²SCAN", "program": "our DFT code", "energy_above_hull_meV_per_atom": 114, "magnetic_order": "none"}, "notes_on_the_results": {"notes": ["The remaining notes are on the crystal's structure and ground state.", "Another structure of this formula, a measured one (COD 9012002) in space group Fm-3m, lies 113 meV per atom below the crystal."]}, "run_times": {"this_property": ["Our DFT code, r²SCAN single point with Bader charges (1 atom, 24×24×24 k-mesh): 2 s on 4 vCPUs (Intel Xeon)."]}}